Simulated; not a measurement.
{"fragment": "AlH2", "formula": "AlH2", "face": "Ir(111)", "about": "Part of a network of reactions for the thermal atomic layer deposition of Ir on itself. The slab was cut from the crystal at rev-vdW-DF2's lattice (a = 3.859 Å), and is 11.1 Å thick, with its lowest 67% of atoms held. In rev-vdW-DF2's tests of this slab with Cl, CO and an adatom, a finer k-mesh than the energies' moved an energy of adsorption by up to 0.02 eV (1.0%), a wider cell (where the site was the same) by 0.05 eV (2.3%), and more held layers by 0.06 eV (2.9%), where the percentages are of those energies' mean size.", "method": "Plane-wave PAW DFT. rev-vdW-DF2 made the structures and vibrations, from starts that learned potentials proposed, and r²SCAN+rVV10, optB88-vdW and RPBE are single points on those structures. optB88-vdW is close kin to rev-vdW-DF2, so their agreement shows little, and RPBE has no dispersion, so it binds large fragments too weakly. A star marks what is adsorbed. Each fragment is alone in its cell on a clean face, where a film that grows is crowded and rough. Energies are electronic, with no zero-point energy unless they say so. The slab is Ir96, with its lowest 64 atoms held, in a cell of 1.03 nm² by 27.5 Å, with a dipole correction. Its k-mesh is 2×2 shifted for structures and 3×3 shifted for energies, which are extrapolated from a Gaussian smearing of 0.2 eV. Each energy had a search for lower electronic states. rev-vdW-DF2's also tested for a magnet, and the other methods have spin only where it found one. Free molecules and solids were relaxed in rev-vdW-DF2 too, in cells and meshes of their own, and each method has one cutoff for them and the slab. Atoms count as bonded within 1.22 times the sum of their covalent radii plus 0.1 Å, and hollows of different stacking aren't told apart. Wavenumbers are with the slab held still, so by the reduced mass the stretch of a bond to one of its atoms is too low, by up to about half where that atom is much the lighter.", "search": "The learned potential PET-MAD relaxed 32 starts, which were made by docking it at random sites. Another learned potential relaxed 96 more starts. DFT relaxed 5 of the proposed structures.", "known_errors": ["Against 9 binding energies of H, O and small molecules on Ru, Rh and Ir, derived from measurements, the mean absolute error was 0.33 eV (29% of the mean size) in rev-vdW-DF2, 0.49 (43%) in r²SCAN+rVV10, 0.33 (29%) in optB88-vdW and 0.29 (25%) in RPBE. In rev-vdW-DF2, all of them were too strong. RPBE's error is mostly that of NH₃ and two alkanes, which it binds too weakly or not at all. In rev-vdW-DF2, 7 differences between them of over 0.2 eV (0.61 on average) were 25% off, and 100% had the right sign. So rev-vdW-DF2 missed our pass mark (0.2 eV and 25%, with differences under 50% off and 85% right in sign). Trends between faces are barely tested. No measured case had a halogen, a precursor or a large ligand, or was on Mo or a compound.", "In all 26 whole reactions that were checked against tabulated enthalpies (of metal halides, carbonyls and RuO₄), all four methods put the way from the gaseous precursor to the film too far uphill, by a mean 1.6 to 1.9 eV a molecule (47% to 57% of the mean size). Their spread doesn't show this error, and how it's shared among the steps is unknown.", "A random 75 early fragments were searched again, about three times as hard and from another seed. In rev-vdW-DF2 that found a state over 0.1 eV lower (3% of a mean formation energy) in 6 of them, by at most 0.8 eV. The larger ones among them had had about 50 to 65 starts on PET-MAD, where later ones have 112."], "first_starts_that_became_something_else_on_PET-MAD": {"Al* + 2 H*": 18, "AlH* + H*": 14}, "formation_energy_eV": {"reaction": "Al(solid) + H2(g) → AlH2*", "rev-vdW-DF2": -2.32, "r²SCAN+rVV10": -2.6, "optB88-vdW": -2.36, "RPBE": -1.89, "range": "0.71 eV, 31% of their mean size (0.28 eV without RPBE)", "signs": "agree"}, "in_rev-vdW-DF2": {"bonded": "Al to 3 Ir; H to 1 Ir", "bonds_to_the_slab_Å": {"Al1–Ir(s)": [2.49, 2.49, 2.54], "H2–Ir(s)": [1.62]}, "own_bonds_Å": {"Al1–H3": 1.58}, "bader_charge_e": 1.21, "bader_charges_e": {"Al1": 2.06, "H2": -0.18, "H3": -0.67}, "work_function_eV": {"clean": 5.75, "with_it": 5.56}, "d_band_centre_of_the_bonded_atoms_when_clean_eV": -2.13, "largest_move_of_a_slab_atom_Å": 0.15, "wavenumbers_cm-1": "160 162 346 394 416 454 600 1903 2011", "poses_and_their_eV_above_it_on_the_structures_mesh": [["Al to 3 Ir; H to 1 Ir", 0.0], ["Al to 3 Ir; H to 1 Ir", 0.05], ["Al to 3 Ir; H to 1 Ir (×2)", 0.24], ["Al to 3 Ir; H to 1 Ir (×2)", 0.32]], "structure_Å": "Al1 0.00 0.00 1.96; H2 -1.81 -1.04 1.73; H3 0.04 0.03 3.54; Ir(s) -1.53 -0.87 0.14; Ir(s) 1.31 -0.89 0.04; Ir(s) -0.12 1.58 0.04"}, "notes_on_the_results": {"doubts": ["It is 0.24 eV higher in rev-vdW-DF2 in the lowest pose found with no bond past the usual limit."]}, "run_times": ["a search for a fragment's poses with the learned potential PET-MAD (99 atoms): 138 s on 16 vCPUs (AMD EPYC).", "relaxations with a learned potential, and not DFT (99 atoms): 10 s on one shared H100.", "rev-vdW-DF2 relaxation of a slab, 6 runs (96 to 99 atoms): 58 to 106 s each on 16 vCPUs (AMD EPYC).", "rev-vdW-DF2 single point on a slab, with a search for lower electronic states, 3 runs (96 to 99 atoms): 30 to 732 s each on 16 vCPUs (AMD EPYC, Intel Xeon).", "r²SCAN+rVV10 single point on a slab, with a search for lower electronic states, 2 runs (96 to 99 atoms): 206 to 255 s each on 16 vCPUs (AMD EPYC).", "optB88-vdW single point on a slab, with a search for lower electronic states, 2 runs (96 to 99 atoms): 52 to 99 s each on 16 vCPUs (AMD EPYC, Intel Xeon).", "RPBE single point on a slab, with a search for lower electronic states, 2 runs (96 to 99 atoms): 39 to 78 s each on 16 vCPUs (AMD EPYC, Intel Xeon).", "rev-vdW-DF2 force constants of an adsorbate by finite differences in the DFT code (99 atoms): 531 s on 16 vCPUs (AMD EPYC)."]}